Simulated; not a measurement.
{"formula": "SrMn2P2", "space_group": "I4/mmm", "property": "electric field gradients and quadrupole couplings", "method": {"name": "r²SCAN", "program": "dft", "known_error": "In our tests on 74 crystals, none a known magnet or with a U, 83 quadrupole couplings lay typically 10% from the measured ones, but small ones can be far off, and in four salts with nearly degenerate d orbitals Fe's Mössbauer splittings were mostly 1.6 to 3 times too large."}, "notes": ["The gradients are for atoms at rest. Vzz is the tensor's principal value of largest size. A coupling is the size of eQVzz/h, for the isotope's tabulated quadrupole moment Q (Stone, IAEA, INDC(NDS)-0833, 2021).", "The gradients are those of the magnetic state, whose order, uneven filling of the orbitals or slight distortion can give a site a gradient or an asymmetry that the structure's symmetry forbids. Where it makes a site's atoms differ, the largest is given. An NQR line leaves out the hyperfine field of that order, which would split it.", "The remaining notes are on the crystal's structure and ground state.", "r²SCAN can choose the wrong magnetic order, or give one to a crystal that really has none."], "caution": "The crystal's structure or ground state is in some doubt; see the notes after the results.", "values": {"sites": {"Sr": {"Vzz_1e21_V_per_m2": -1.23, "asymmetry": 0.0, "isotope": "87Sr", "quadrupole_coupling_size_MHz": 9.1, "highest_NQR_line_MHz": 1.52}, "Mn": {"Vzz_1e21_V_per_m2": 3.05, "asymmetry": 0.0, "Vzz_axis": "along c", "isotope": "55Mn", "quadrupole_coupling_size_MHz": 24.3, "highest_NQR_line_MHz": 7.3}, "P": {"Vzz_1e21_V_per_m2": -0.67, "asymmetry": 0.0}}}, "structure": {"cell": {"a": 3.967, "c": 12.556}, "sites": [["Sr", "2a", 0, 0, 0], ["Mn", "4d", 0, 0.5, 0.25], ["P", "4e", 0, 0, 0.3605]], "relaxed_in": "r²SCAN", "starting_structure": "a calculated one from the Open Quantum Materials Database"}, "ground_state": {"method": "r²SCAN", "program": "dft", "energy_above_hull_meV_per_atom": 0, "magnetic_order": "antiferromagnetic"}, "notes_on_the_results": {"notes": ["By Löwdin's projections, Mn's d orbitals hold 5.60 electrons, and dxy + dx²−y² − (dxz + dyz)/2 − dz² is +0.07, with z along the axis of Vzz. These counts move charge from anions to cations, so they compare only between sites with like neighbours, and to about 0.03 electron. A positive imbalance makes Vzz more positive, but uneven p orbitals, which aren't counted, often outweigh it.", "The remaining notes are on the crystal's structure and ground state.", "Without a U, the gap in r²SCAN of a compound with moments on an open d shell can be several times too narrow."]}, "run_times": {"this_property": ["r²SCAN single point with electric field gradients (5 atoms, 400 k-points, spin-polarised): 14 s on 4 vCPUs (AMD EPYC).", "r²SCAN single point (5 atoms, 400 k-points, spin-polarised): 18 s on 4 vCPUs (AMD EPYC).", "Together these used 2.1 vCPU-minutes."]}}